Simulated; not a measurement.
{"formula": "Sr2ScPt4Ge3", "space_group": "P-4m2", "property": "optical response and colour of a metal", "method": {"name": "r²SCAN", "program": "dft", "known_error": "In our tests on 21 metals, its reflectance near 633 nm missed the measured one by 4 percentage points in the median, but by 19 to 28 in copper, TiN and AuAl₂, and in an earlier test by 38 in VN."}, "notes": ["The spectrum is that of independent particles, without local fields or spin–orbit coupling. The free electrons' damping isn't calculated, but taken as 0.1 eV. The transitions between bands are smeared by 0.1 eV, and their lifetimes, which would smooth peaks and dips, are left out.", "A reflectance is a flat surface's at normal incidence, and the colour is that of its mirror reflection in daylight. They and ε are means over polarisations. The film is free-standing and has that mean ε, and the sunlight is AM1.5G. The sphere is far smaller than the wavelength, and a value for a range is a mean over photon energy. The dip is the lowest clear local minimum from 390 to 750 nm, and its place is only rough.", "The lowest plasmon is taken as the first energy at which ε₁ rises through zero with an ε₂ under 2, or under 5 if that zero is sharp. The strongest peak of energy loss can lie far higher. Over 8 eV ε₁ often grazes zero, so the plasmon can be many eV wide, and another zero could have counted. Its energy hasn't been tested against measurement."], "structure": {"cell": {"a": 4.335, "c": 10.758}, "sites": [["Sr", "2g", 0, 0.5, 0.2614], ["Sc", "1a", 0, 0, 0], ["Pt", "1c", 0.5, 0.5, 0.5], ["Pt", "1d", 0, 0, 0.5], ["Pt", "2g", 0, 0.5, 0.8555], ["Ge", "1b", 0.5, 0.5, 0], ["Ge", "2g", 0, 0.5, 0.6235]], "relaxed_in": "r²SCAN", "starting_structure": "a calculated one from the Alexandria database"}, "values": {"unscreened_plasma_energy_of_free_electrons_eV": 3.58, "least_unscreened_plasma_energy_over_polarisations_eV": 2.66, "polarisation_of_plasmon_and_onset": "across c", "lowest_plasmon_eV": 13.99, "interband_onset_eV": null, "reflectance_percent": {"450 nm": 42, "550 nm": 45, "633 nm": 44, "650 nm": 44}, "permittivity_at_633_nm": {"ε1": -2.0, "ε2": 9.7}, "dip_in_reflectance": {"wavelength_nm": 480, "reflectance_percent": 39}, "interband_ε2": {"0.5 eV": 68, "0.75 eV": 46, "1 eV": 30, "1.25 eV": 23, "1.5 eV": 17, "2 eV": 9.4, "3 eV": 12, "5 eV": 6.7}, "plasmonic_quality_−ε1/ε2_at_633_nm": 0.21, "colour_CIELAB": {"L*": 72, "a*": -1, "b*": 2, "C*": 2}, "sunlight_absorbed_by_an_opaque_piece_percent": 45, "daylight_through_a_10_nm_film_percent": 43, "width_of_hyperbolic_range_eV": 0.0, "absorption_of_a_small_sphere_in_water_um2_per_um3": {"400 to 700 nm": 19, "700 to 1350 nm": 8.9}, "mean_interband_ε2_from_800_to_2500_nm": 34}, "ground_state": {"method": "r²SCAN", "program": "dft", "energy_above_hull_meV_per_atom": 74, "magnetic_order": "none"}, "notes_on_the_results": {"notes": ["The free electrons' plasma energy is 3.58 eV (4.0 across c and 2.7 along c). The plasmon is given for light polarised across c, where the crystal conducts best. That polarisation's ε₁ first rises through zero at 1.77 eV, but with an ε₂ of 7.4 that is too damped to count as a plasmon. The lowest zero that is sharp, or has little loss, is the plasmon at 13.99 eV. By axis, the lowest plasmons are: none under 8 eV (a zero at 1.77 eV is too damped) across c and 7.75 eV (a zero at 0.21 eV is too damped) along c.", "Up to 8 eV, the mean ε₂ of the transitions between bands has a local peak of 12 at 3.0 eV. For light polarised across c, the ε₂ of the transitions between bands is already over 1 at 0.3 eV, the lowest energy that is looked at, so no onset is given. A clear window, in which it stays under 1 just above the plasmon, is looked for only where the plasmon lies under 5 eV.", "At 633 nm, by axis, ε is 2.9 + 7.3i across c and −12 + 14i along c. Depending on the polarisation, it reflects 31% across c and 68% along c, a contrast of 37 points.", "The absorption of a small sphere of it in water has no strong, clear peak between 0.5 and 5 eV, but rises to 60 μm² per μm³ by 5 eV. The sphere's plasmon needs ε₁ near −3.5 and a small ε₂.", "From 1.78 eV to 3.11 eV, ε₁ is negative for one polarisation and positive for another, and that is the widest of several such stretches. But to count as hyperbolic it has to be larger in size than ε₂ in both, and no such range is 0.05 eV wide. Within that stretch it comes nearest at 2.24 eV, where ε is 5.7 + 8.4i across c and −9.5 + 9.7i along c."]}, "run_times": {"this_property": ["r²SCAN single point with independent-particle optics (10 atoms, 294 k-points, 147-point k-mesh for the optics, 170 bands, k·p interpolation between the k-points): 86 s on 4 vCPUs (AMD EPYC)."]}}